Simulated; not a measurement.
{"formula": "MgPd2In", "space_group": "P4/mmm", "property": "electric field gradients and quadrupole couplings", "method": {"name": "r²SCAN", "program": "our DFT code", "known_error": "In our tests on 74 crystals, 83 quadrupole couplings of various elements lay typically 10% from the measured ones, and within 25% four times in five, though small ones can be far off."}, "notes": ["The gradients are for atoms at rest. Vzz is the tensor's principal value of largest size. A coupling is the size of eQVzz/h, for the isotope's tabulated quadrupole moment Q (Stone, IAEA, INDC(NDS)-0833, 2021).", "Spin–orbit coupling is left out, which can move the gradients at and beside In. In our tests it moved some heavy elements' by next to nothing, and Bi's in Bi₂Se₃ by over half.", "The gradient at Pd is what is left of large parts that cancel. In our repeats of gradients over 0.3 × 10²¹ V/m² that passed our other checks, our DFT code's and VASP's sizes differed by over a quarter at 3 of 36 sites of Pd and 12 of 55 of Pt."], "caution": "Some of these results are doubtful; see the notes after them.", "structure": {"cell": {"a": 3.249, "c": 6.306}, "sites": [["Mg", "1a", 0, 0, 0], ["Pd", "2h", 0.5, 0.5, 0.2472], ["In", "1b", 0, 0, 0.5]], "relaxed_in": "r²SCAN", "starting_structure": "a calculated one from the Open Quantum Materials Database"}, "values": {"sites": {"Mg": {"Vzz_1e21_V_per_m2": 0.35, "asymmetry": 0.0, "isotope": "25Mg", "quadrupole_coupling_size_MHz": 1.68, "highest_NQR_line_MHz": 0.505}, "Pd": {"Vzz_1e21_V_per_m2": -1.14, "asymmetry": 0.0, "isotope": "105Pd", "quadrupole_coupling_size_MHz": 18.2, "highest_NQR_line_MHz": 5.46}, "In": {"Vzz_1e21_V_per_m2": -2.69, "asymmetry": 0.0, "Vzz_axis": "along c", "isotope": "115In", "quadrupole_coupling_size_MHz": 50.2, "highest_NQR_line_MHz": 8.37}}}, "ground_state": {"method": "r²SCAN", "program": "our DFT code", "energy_above_hull_meV_per_atom": 42, "magnetic_order": "none"}, "notes_on_the_results": {"notes": ["By Löwdin's projections, In's p orbital along the axis of Vzz holds 0.91 electrons, and the two across it 0.74 each on average. These counts move charge from anions to cations, so they compare only between sites with like neighbours, and to about 0.03 electron. In our tests an imbalance of under 0.2 electron followed the gradient poorly.", "At Mg and Pd, a coarser mesh of k-points may change the gradient by up to a quarter, or by 0.04 × 10²¹ V/m² where it is small.", "The remaining notes are on the crystal's structure and ground state.", "The crystal lies 42 meV per atom above another structure of this formula, one from the Materials Project in space group Fm-3m."]}, "run_times": {"this_property": ["Our DFT code, r²SCAN single point with electric field gradients (4 atoms, 14,976 k-points): 13 s on 16 vCPUs (Intel Xeon).", "Our DFT code, r²SCAN single point with electric field gradients (4 atoms, 5,832 k-points): 18 s on 4 vCPUs (Intel Xeon).", "Our DFT code, r²SCAN single point (4 atoms, 3,150 k-points): 15 s on 4 vCPUs (Intel Xeon).", "Together these used 5.7 vCPU-minutes."]}}